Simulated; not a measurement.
{"formula": "ZnSnTeO6", "space_group": "P321", "property": "piezoelectric response", "method": {"name": "r²SCAN, from the Berry phases and stresses of strained cells, the Born charges and the vibrations at Γ, at 0 K", "program": "dft", "known_error": "In our tests of r²SCAN on three crystals like wurtzite, d₃₃ was 2 to 20% from the measured one, and a soft crystal's coefficients, or those whose electrons' and atoms' parts largely cancel, can be much further off."}, "notes": ["The coefficients are the independent ones of one domain, in Voigt's notation, with x along a and y in the plane of a and b. e is for a held strain, and d for a free crystal. Both change sign in the inverted crystal.", "The values leave out spin–orbit coupling.", "The remaining notes are on the crystal's structure and ground state.", "The gap of an oxide of Zn, Cd, In or tetravalent Sn in r²SCAN is often half the real one."], "values": {"largest_longitudinal_e_C_per_m2": 0.14, "largest_longitudinal_d_pC_per_N": 1.2, "largest_shear_d_pC_per_N": 3.5, "size_of_hydrostatic_d_pC_per_N": 0.0, "largest_longitudinal_g_mV_m_per_N": 11.5, "largest_thickness_coupling_k2_percent": 0.1, "largest_shear_thickness_coupling_k2_percent": 0.5, "largest_clamped_film_e31f_C_per_m2": 0.31, "largest_harvesting_figure_GPa": 0.87, "e_C_per_m2": {"e11": 0.14, "e14": -0.15}, "d_pC_per_N": {"d11": 1.2, "d14": -3.1}, "elastic_constants_GPa": {"C11": 283, "C12": 129, "C13": 111, "C33": 200, "C44": 61.0, "C14": 15.6}}, "structure": {"cell": {"a": 8.767, "c": 4.685}, "sites": [["Zn", "3e", 0.3701, 0, 0], ["Sn", "3f", 0.6986, 0, 0.5], ["Te", "1a", 0, 0, 0], ["Te", "2d", "1/3", "2/3", 0.4872], ["O", "6g", 0.0935, 0.2097, 0.2259], ["O", "6g", 0.1225, 0.5852, 0.2623], ["O", "6g", 0.2217, 0.4543, 0.7167]], "relaxed_in": "r²SCAN", "starting_structure": "a guess, made by putting other elements into another crystal's structure, and relaxing or resizing it with learned potentials"}, "ground_state": {"method": "r²SCAN", "program": "dft", "energy_above_hull_meV_per_atom": 0, "magnetic_order": "none"}, "notes_on_the_results": {"notes": ["The longitudinal e is largest in size along a, at +0.14 C/m². Of that, −0.02 comes from the electrons with the atoms held, and +0.16 from the atoms' shifts, to which the vibration at 240 cm⁻¹ (64% O and 26% Sn, by kinetic energy) gives +0.17.", "A plate's most nearly longitudinal thickness vibration has a coupling k² of up to 0.1%, with the plate's normal along a. Along it, the static permittivity with the cell held is 12.1, and the stiffness against stretching is 283 GPa. A shear thickness vibration's k² is up to 0.5%, with the normal along (x, y, z) = (0.00, −0.87, 0.49). Its motion is along (x, y, z) = (1.00, 0.00, 0.00), with an e of 0.17 C/m² in size and a stiffness at zero field of 59.7 GPa. The static permittivity along that normal is 12.1.", "In a film that its substrate holds in the plane, the transverse coefficient e₃₁,f, which is the charge on its faces for a stretch in the plane, is up to 0.31 C/m² in size, with the film's normal along a. With that normal, e₃₁,f is −0.31 C/m² for a stretch along (x, y, z) = (0.00, 0.85, 0.53), against +0.04 for one across that. Of the −0.31, −0.07 comes from the electrons with the atoms held, and −0.24 from the atoms' shifts, to which the vibration at 182 cm⁻¹ (71% O, 12% Te and 12% Zn, by kinetic energy) gives −0.25. The harvesting figure e₃₁,f²/ε is up to 0.87 GPa, with the normal along a, where the film's relative permittivity is 12.1.", "In size, the largest longitudinal d is 1.2 pC/N, along a. The largest voltage coefficient g of a plate with electrodes on its faces, which is d over the free crystal's permittivity, both along its normal, is 11.5 mV m/N, along a. The largest shear coefficient of any cut is 3.5 pC/N in size, with the field along (x, y, z) = (0.00, 0.94, 0.33), and the shear in the plane normal to the field. The crystal isn't polar, so an equal pressure on all sides gives no polarisation."]}, "run_times": {"this_property": ["r²SCAN DFPT Γ-point phonons, permittivity and Born charges with their ground state (27 atoms, 45 k-points, further k-points of its own for the field's response): 4.4 min on 16 vCPUs (Intel Xeon).", "r²SCAN single point with Berry-phase polarisation, 5 runs (27 atoms, 54 k-points): 33 to 50 s each on 4 vCPUs (Intel Xeon), summing to 3.7 min.", "Together these used 85 vCPU-minutes."]}}